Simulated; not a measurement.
{"property": "capture of carriers at a defect's level", "host": "zinc-blende GaP", "formula": "GaP", "space_group": "F-43m", "defect": "Au on a site of Ga", "symbol": "Au_Ga", "level": "(+1/0)", "series": ["Capture at the levels of Au_Ga in zinc-blende GaP", "Capture at the (+1/0) level of Au_Ga in zinc-blende GaP, alone and with a neighbouring defect", "Capture at the (+1/0) level of defects on a site of Ga in zinc-blende GaP", "Capture at the (+1/0) level of Au on a cation's site, in several hosts"], "method": "Every value is calculated by DFT, and not measured, in our plane-wave PAW DFT code. Each is under its method's name: the screened hybrid HSE06; DD-r²SCAN, which is r²SCAN with a share of 1/ε∞ = 0.107 of unscreened exact exchange; the middle-range hybrid HISS; or plain r²SCAN, whose gap is too narrow. The cell has 216 sites, on r²SCAN's lattice, with one mean-value k-point and smooth cutoffs centred on 330 eV (HSE06 and HISS) and 420 eV (DD-r²SCAN and r²SCAN). Each charge's start came from a search of many sites, shapes and spins in r²SCAN and HSE06. HSE06 relaxed those starts. To find two states that a downhill path joins, one charge's structure is then given the other charge and relaxed. Each method relaxed both states at those spins, and followed each along the line through the minima, with closed shells kept unpolarised. Lower electronic states were searched for at both minima's structures, and not at the other points. The points take a looser SCF tolerance than the default, which moved a test's energy by under 0.2 meV. Where the carrier leaves its orbital on the defect, the difference of the two curves is extended as a straight line. Levels have Kumagai and Oba's correction (Phys. Rev. B 89, 195205), and count from that method's own band edges. The ions beyond the cell are added, as a second vibration that a point charge displaces, to the relaxation energies, Huang–Rhys factors, light, barriers and cross-sections. Cross-sections follow Alkauskas, Yan and Van de Walle (Phys. Rev. B 90, 075202), on each method's anharmonic curves. All take HSE06's electron–phonon coupling with the bands within 26 meV of the edge, uncorrected for the cell's charge, and a point charge's Sommerfeld factor at HSE06's harmonic mean mass. That analysis is by our own code. There is no spin–orbit coupling, dispersion term, vibrational entropy or narrowing of the gap by vibrations.", "lab_check": {"result": "This kind missed most of the marks that were set before it was compared with measurements. Only its levels passed. The figures are HSE06's, mostly for Si, Ge and GaN, and no gate oxide or silicon nitride was checked.", "levels": "Passed in HSE06 and DD-r²SCAN, and missed in the other two. 55 of 57 were found, and missed by 0.13 eV on average (10% of the gap), and by up to 0.67. DD-r²SCAN's missed by 0.13, HISS's by 0.18 and r²SCAN's by 0.28. Differences within a host missed by 0.14 eV, which is 90% of their mean size, though those over 0.2 eV had the right sign in 93% of pairs. The only three in oxides (Ga₂O₃ and ZnO) were all about 0.4 eV too shallow (34 to 71% of their depth). HSE06's gaps of GaN and AlN are 8% too narrow, and the other hybrids' 5 to 16% too wide. Oxides' gaps may be further off.", "relaxation_energies": "Missed. 20 were too large by 0.17 eV on average (53% of the measured mean), as an offset and not a factor, and the other hybrids' were larger still. In GaN about 0.07 eV of that comes from how the measured ones are defined. Changes within a host were good to 28%, and those over 0.1 eV had the right sign in 96% of pairs. Ten phonon energies were 37% too low, largely as they leave out the ions beyond the cell.", "light": "Missed. All 16 energies were too low, by 0.45 eV on average (17%; DD-r²SCAN's missed by 12% and HISS's by 11%) and by up to 1.3 in ZnO, though changes over 0.2 eV within a host all had the right sign. Ten widths in GaN were within 11% on average, but their order was unreliable.", "cross_sections": "Missed badly. 30 of 44 got a value. The 16 that release under three times their relaxation energy were off by a median factor of 10, and by up to 10⁵. The other 14 were off by a median factor of about 6,000, and by up to 10¹⁰ or more, nearly all too low, as were all 7 at attractive centres.", "barriers": "Missed. The cross-sections' own had a value for only 11, which missed by 0.02 eV on average, or as much as their size. Of the 16 classical barriers on the curves, 8 were under 0.1 eV, and the rest were 0.12 to 2.3 eV. So a high barrier or a small cross-section here doesn't show that the real capture is slow."}, "known_error": "A random sample, of 69 levels of 25 defects, was repeated in HSE06 in a cell about twice as large, at one k-point. In gaps over 2 eV the levels moved by 0.3% of the gap on average, the relaxation energies by 1.5% of their mean and the barriers by 5% of theirs. In narrower gaps those were 1.3%, 7% and 27%, the last mostly in a few cases. Cross-sections typically moved under twofold, but at worst by over 10⁵ (in Ge). By the later, fuller set of those repeats, about one in nine distances between the minima, and one in seven Huang–Rhys factors, moved by 10% or more. Searching 26 crossings in all coordinates changed their barriers by about 20% of their mean, and lowered 5 by over 0.1 eV. In a small cell, VASP's HSE06 repeated 172 sums of the two relaxation energies to 0.3% of their mean in the wider gaps, and to 0.5% in the narrower. In one more it ended in another electronic state, and was 55% higher. A barrier that rests on an extended curve is rough. Searching 47 defects again, with three times the random moves, found a state that was over 0.1 eV lower at 5 of their 154 stable charges (3%), all in oxides.", "definitions": "Q is the mass-weighted distance along the straight line from the higher charge's minimum (x = 0) to the lower's (x = 1). A charge's relaxation energy is its energy at the other's structure above its own minimum. Its phonon energy is from the cell's curvature along Q about that minimum, and its Huang–Rhys factor counts the phonons in its relaxation. A barrier on the curves is the least classical energy at which the two states meet, with the carrier at its band's edge. Tunnelling or a crossing off the line can make a real activation energy far lower, and a repulsive centre's field adds to it. Marcus's is (released − λ)²/4λ, for the mean relaxation energy λ, where the two are within twofold. A capture is inverted if it releases more than the final charge's relaxation energy. Light's energies are vertical ones, between the level and that band's edge. They're given where they lie in the gap and both charges keep the carrier on the defect, and don't show that it glows. A width is at half height, for a Gaussian. It takes one vibration along the line for all those in the cell, and so is narrower than they would give wherever soft and stiff ones both take part. A cross-section is for direct capture by many phonons alone, into one final structure, and is the coefficient over √(3kT/m), with the density-of-states mass. It leaves out capture through excited or hydrogen-like states, other vibrations, Auger capture and light, so a real one can be far larger. The carrier is taken to be in its band, though many oxides trap holes by themselves. A host's atom between the sites, with an empty site beside it, has sometimes just swung aside by about 1 Å, with its bonds whole. A small v is a vacancy.", "notes_with_values_in_HSE06_unless_they_name_another_method": ["Some of these results are doubtful; see the notes after them."], "band_gap_eV": {"HSE06": 2.26, "DD-r²SCAN": 2.35, "HISS": 2.54, "r²SCAN": 1.85}, "level_above_valence_band_eV": {"HSE06": 0.07, "DD-r²SCAN": 0.13, "HISS": 0.15, "r²SCAN": -0.03}, "distance_between_the_minima_u½Å": {"HSE06": 2.55, "DD-r²SCAN": 2.51, "HISS": 2.51, "r²SCAN": 2.41}, "longest_move_of_an_atom_Å": {"HSE06": 0.12, "DD-r²SCAN": 0.12, "HISS": 0.12, "r²SCAN": 0.12}, "part_of_each_relaxation_energy_from_ions_beyond_the_cell_eV": 0.02, "states": [{"charge": 1, "net_spin_μB": 3, "structure_in_HSE06": "One Au lies on a 4-fold site of Ga, with 4 P at 2.42 to 2.43 Å.", "relaxation_energy_eV": {"HSE06": 0.16, "DD-r²SCAN": 0.15, "HISS": 0.18, "r²SCAN": 0.13}, "phonon_energy_meV": {"HSE06": 13, "DD-r²SCAN": 13, "HISS": 14, "r²SCAN": 13}, "Huang_Rhys_factor": {"HSE06": 11.0, "DD-r²SCAN": 10.0, "HISS": 11.0, "r²SCAN": 9.1}}, {"charge": 0, "net_spin_μB": 2, "structure_in_HSE06": "One Au lies on a 4-fold site of Ga, with 4 P at 2.38 to 2.43 Å.", "relaxation_energy_eV": {"HSE06": 0.16, "DD-r²SCAN": 0.16, "HISS": 0.18, "r²SCAN": 0.14}, "phonon_energy_meV": {"HSE06": 14, "DD-r²SCAN": 14, "HISS": 15, "r²SCAN": 13}, "Huang_Rhys_factor": {"HSE06": 11.0, "DD-r²SCAN": 10.0, "HISS": 11.0, "r²SCAN": 9.3}}], "electron_capture": {"reaction": "Au_Ga(+1) + e⁻ → Au_Ga(0)", "centre": "attractive", "energy_released_eV": {"HSE06": 2.19, "DD-r²SCAN": 2.23, "HISS": 2.39, "r²SCAN": 1.88}, "barrier_rests_on_an_extended_curve_in": "HSE06, DD-r²SCAN, HISS and r²SCAN", "barrier_on_the_curves_eV": {"HSE06": "over 2.5", "DD-r²SCAN": "over 2.5", "HISS": "over 2.5", "r²SCAN": "over 2.5"}, "Marcus's_barrier_eV": {"HSE06": "over 2.5", "DD-r²SCAN": "over 2.5", "HISS": "over 2.5", "r²SCAN": "over 2.5"}, "emitted_light_eV": {"HSE06": 2.02, "DD-r²SCAN": 2.07, "HISS": 2.2, "r²SCAN": 1.74}, "its_width_at_0_K_eV": {"HSE06": 0.13, "DD-r²SCAN": 0.13, "HISS": 0.14, "r²SCAN": 0.12}, "doubts_on_the_cross_section": "In HSE06 the capture releases over three times its relaxation energy, where one vibration gives far too little, and other routes usually take over. An attractive centre often captures much faster through its hydrogen-like states.", "direct_multiphonon_cross_section_at_300_K_cm²": {"HSE06": "under 1e-24", "DD-r²SCAN": "under 1e-24", "HISS": "under 1e-24", "r²SCAN": "under 1e-24"}, "in_HSE06": {"coupling_eV_per_u½Å": 0.0063, "coupling_taken_at": "Au_Ga(0)", "Sommerfeld_factor_at_300_K": 7.9}}, "hole_capture": {"reaction": "Au_Ga(0) + h⁺ → Au_Ga(+1)", "centre": "neutral", "energy_released_eV": {"HSE06": 0.07, "DD-r²SCAN": 0.13, "HISS": 0.15, "r²SCAN": -0.03}, "barrier_on_the_curves_eV": {"HSE06": 0.01, "DD-r²SCAN": 0.0, "HISS": 0.0, "r²SCAN": 0.05}, "Marcus's_barrier_eV": {"HSE06": 0.01, "DD-r²SCAN": 0.0, "HISS": 0.0, "r²SCAN": 0.05}, "absorbed_light_that_frees_the_carrier_eV": {"HSE06": 0.23, "DD-r²SCAN": 0.29, "HISS": 0.34, "r²SCAN": 0.11}, "direct_multiphonon_cross_section_at_300_K_cm²": {"HSE06": 1.3e-14, "DD-r²SCAN": 3.2e-14, "HISS": 3e-14, "r²SCAN": 7.8e-16}, "its_range_among_the_hybrids_in_decades": 0.4, "in_HSE06": {"coupling_eV_per_u½Å": 0.021, "coupling_taken_at": "Au_Ga(+1)", "Sommerfeld_factor_at_300_K": 1.0, "coefficient_at_300_K_cm³_per_s": 1.9e-07, "cross_section_cm²": {"150 K": 1.9e-14, "450 K": 1e-14}, "its_activation_energy_near_300_K_eV": -0.02}}, "agreement_between_methods": {"the_level_lies": {"in the gap's lower half": "HSE06, DD-r²SCAN and HISS", "outside the gap": "r²SCAN"}, "the_lower_barrier_on_the_curves_is": {"the hole's": "HSE06, DD-r²SCAN, HISS and r²SCAN"}, "the_electron's_capture_is": {"inverted": "HSE06, DD-r²SCAN, HISS and r²SCAN"}, "the_hole's_capture_is": {"not inverted": "HSE06, DD-r²SCAN, HISS and r²SCAN"}, "range_of_λ_among_the_hybrids_as_percent_of_its_mean": 15}, "atoms_in_HSE06": {"orbital_that_takes_the_carrier": "By Löwdin's projections at x = 0.5 and one k-point, which can make like atoms differ, it has 35% on P4 (mostly p) and 15% on Au1 (mostly d), and 7% on the half of the atoms that is furthest from the defect.", "bonds_and_near_distances_that_change_most_Å_from_+1_to_0": ["P4–Au1 2.426 → 2.378", "Ga3–P4 2.371 → 2.331", "Ga4–P4 2.371 → 2.331", "Ga5–P4 2.371 → 2.332", "Ga2–P3 2.367 → 2.334", "Ga1–P2 2.367 → 2.335"], "columns": "atom | place at x = 0, in Å from the defect's middle | move to x = 1, in Å | moments at x = 0 and 1, in μB | Bader charges likewise", "nearest_atoms": ["Au1 | 0.00 0.00 0.00 | -0.07 0.07 -0.07 | 0.54 0.41 | -0.15 -0.17", "P1 | -1.42 -1.38 1.38 | 0.07 0.00 0.00 | 0.28 0.26 | -0.67 -0.68", "P2 | 1.39 1.42 1.38 | 0.01 -0.07 0.01 | 0.29 0.26 | -0.67 -0.68", "P3 | 1.39 -1.38 -1.42 | 0.01 -0.01 0.08 | 0.29 0.26 | -0.67 -0.68", "P4 | -1.40 1.40 -1.40 | -0.04 0.04 -0.04 | 0.32 0.04 | -0.65 -0.79", "Ga1 | 2.72 0.00 2.72 | 0.01 -0.01 0.01 | 0.03 0.01 | 0.96 0.96", "Ga2 | 2.72 -2.72 0.00 | 0.01 -0.01 0.01 | 0.03 0.01 | 0.96 0.96", "Ga3 | -2.75 2.75 0.01 | -0.01 0.01 -0.05 | 0.03 0.01 | 0.96 0.97", "Ga4 | -2.75 -0.01 -2.75 | -0.01 0.05 -0.01 | 0.03 0.01 | 0.96 0.97", "Ga5 | 0.01 2.75 -2.75 | -0.06 0.01 -0.01 | 0.03 0.01 | 0.96 0.97"]}, "curves_in_HSE06": {"columns": "x | Q in u½Å | the cell's energy in eV above its own minimum, of Au_Ga(+1) | of Au_Ga(0). Brackets mark a point that the curve leaves out, as one charge's electrons are changing their state there or before it, and a dash one that wasn't obtained.", "points": ["-4.55 | -11.59 | 2.575 | –", "-3.28 | -8.36 | 1.386 | –", "-2.13 | -5.43 | 0.596 | –", "-1.03 | -2.62 | 0.140 | (0.347)", "0.00 | 0.00 | 0.000 | 0.140", "0.25 | 0.64 | 0.008 | 0.079", "0.50 | 1.27 | 0.033 | 0.035", "0.75 | 1.91 | 0.074 | 0.009", "1.00 | 2.55 | 0.131 | 0.000", "1.99 | 5.05 | (0.420) | 0.145", "3.00 | 7.64 | – | 0.606", "4.02 | 10.24 | – | 1.402", "5.10 | 12.98 | – | 2.597"]}, "repeats": {"HSE06_in_64_sites_at_one_k_point": {"level_above_valence_band_eV": -0.15, "distance_u½Å": 2.33, "relaxation_energies_eV": [0.17, 0.17], "barriers_eV": {"electron": "over 2.5", "hole": 0.15}, "sum_of_that_cell's_own_two_relaxation_energies_at_those_structures_eV": {"HSE06 in our DFT code": 0.271, "HSE06 in VASP 6.6.1, at 600 eV": 0.27, "the RPA on HSE06's orbitals, in our DFT code, for which one k-point is rough, above all in a narrow gap": 0.164}}, "HSE06_in_512_sites_at_one_k_point": {"level_above_valence_band_eV": 0.12, "distance_u½Å": 2.53, "relaxation_energies_eV": [0.14, 0.15], "barriers_eV": {"electron": "over 2.5", "hole": 0.0}, "cross_sections_at_300_K_cm²": {"electron": "under 1e-24", "hole": 3.8e-14}}}, "host_crystal": {"primitive_cell_Å": ["2.7260 -2.7260 0.0000", "-2.7260 0.0000 -2.7260", "2.7260 2.7260 0.0000"], "supercell_matrix": [[-3, -6, -3], [-3, 0, 3], [-3, 0, -3]], "nearest_image_Å": 16.4, "means_over_directions_in_r²SCAN": {"optical_permittivity": 9.38, "static_permittivity": 11.4, "mean_longitudinal_optical_phonon_meV": 49}, "masses_of_one_band_and_valley_in_HSE06": {"electron": {"density_of_states": 0.38, "harmonic_mean": 0.3}, "hole": {"density_of_states": 0.66, "harmonic_mean": 0.23}}}, "notes_on_the_results": {"notes_with_values_in_HSE06_unless_they_name_another_method": ["In the search for starts Au_Ga(+1) had another spin within 0.1 eV, so its spin is undecided.", "At the other charge's structure Au_Ga(+1) has a lower electronic state than the one whose values are given: by 0.12 eV in r²SCAN (net spin 1 μB).", "In the search for starts Au_Ga(0) had another spin within 0.1 eV, so its spin is undecided.", "In r²SCAN the level lies outside the gap, so one of the two charges would give up its carrier to a band.", "In this host bonds that should be equal can come out slightly unequal. "]}, "run_times": ["HSE06 relaxation and search for lower electronic states in our DFT code, 3 runs (216 atoms): 34 to 45 s each on one H200.", "HSE06 in our DFT code: both charges' relaxations, the points of both curves, and the searches for lower electronic states, 3 runs (64 to 512 atoms): 79 to 2,231 s each on one H200.", "HSE06 relaxation of the perfect supercell, and band edges in the primitive cell, in our DFT code, 3 runs (64 to 512 atoms): 9 to 36 s each on one H200.", "HSE06 electron–phonon couplings with the band edges in our DFT code, 2 runs (216 to 512 atoms): 339 to 2,167 s each on one H200.", "DD-r²SCAN in our DFT code: both charges' relaxations, the points of both curves, and the searches for lower electronic states (216 atoms): 494 s on one H200.", "DD-r²SCAN relaxation of the perfect supercell, and band edges in the primitive cell, in our DFT code (216 atoms): 14 s on one H200.", "HISS in our DFT code: both charges' relaxations, the points of both curves, and the searches for lower electronic states (216 atoms): 384 s on one H200.", "HISS relaxation of the perfect supercell, and band edges in the primitive cell, in our DFT code (216 atoms): 50 s on one H200.", "r²SCAN in our DFT code: both charges' relaxations, the points of both curves, and the searches for lower electronic states (216 atoms): 2,001 s on 32 vCPUs (AMD EPYC).", "r²SCAN relaxation of the perfect supercell, and band edges in the primitive cell, in our DFT code (216 atoms): 59 s on 32 vCPUs (Intel Xeon).", "two points in the RPA on HSE06's orbitals in our DFT code, in the small cell, 2 runs (64 atoms): 255 to 258 s each on one H200."]}